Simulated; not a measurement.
{"formula": "La2MoSiO8", "space_group": "P2_1/c", "property": "spin–orbit splittings at the band edges", "method": {"name": "r²SCAN with spin–orbit coupling", "program": "dft", "known_error": "In our tests on 11 semiconductors with no atom heavier than tellurium, r²SCAN's split-off energies were typically 5% under the measured ones (in Carrier and Wei, arXiv:cond-mat/0403409), while its gaps are usually too narrow, and its spin splittings have had only one test against measurement (Sakano et al., arXiv:1205.3005)."}, "notes": ["The bands, and so the gap, were made self-consistent with spin–orbit coupling, with no atom moved.", "The crystal has an inversion, which with time reversal keeps every level twofold, so no band's spins are split.", "Coordinates of k are in the reciprocal axes of the conventional cell.", "The remaining notes are on the crystal's structure and ground state.", "In a wide-gap oxide of Ti, V, Nb, Ta, Mo or W, the gap in r²SCAN is typically 0 to 15% below the measured edge of absorption, by our tests."], "structure": {"cell": {"a": 10.349, "b": 11.941, "c": 5.195, "beta": 90.8}, "sites": [["La", "4e", 0.099, 0.1284, 0.0058], ["La", "4e", 0.3361, 0.625, 0.5069], ["Mo", "4e", 0.3787, 0.1296, 0.5006], ["Si", "4e", 0.1268, 0.6165, 0.0102], ["O", "4e", 0.0017, 0.6869, 0.9024], ["O", "4e", 0.0858, 0.5557, 0.2797], ["O", "4e", 0.181, 0.5334, 0.7848], ["O", "4e", 0.2509, 0.6951, 0.0953], ["O", "4e", 0.2577, 0.211, 0.3416], ["O", "4e", 0.3082, 0.0576, 0.7604], ["O", "4e", 0.4513, 0.0439, 0.2629], ["O", "4e", 0.4967, 0.7114, 0.8539]], "relaxed_in": "r²SCAN", "starting_structure": "a calculated one from the Open Quantum Materials Database"}, "values": {"r²SCAN_gap_without_the_coupling_eV": 3.11, "r²SCAN_gap_with_the_coupling_eV": 3.1, "valence_top_at": "near k = (0.08, 0, −0.25)", "conduction_bottom_at": "near k = (0.21, 0, 0.21)", "valence_spin_splitting_meV": 0, "valence_spin_splitting_coefficient_α_eV_Å": 0, "conduction_spin_splitting_meV": 0, "conduction_spin_splitting_coefficient_α_eV_Å": 0}, "ground_state": {"method": "r²SCAN", "program": "dft", "energy_above_hull_meV_per_atom": 0, "magnetic_order": "none"}, "notes_on_the_results": {"notes": ["Without the coupling, neither edge is a threefold level that lies clear of the other bands, so no split-off energy is given."]}, "run_times": {"this_property": ["r²SCAN+SOC single point with band energies (48 atoms, 20 k-points, with a search for the band edges over many further k-points): 65 s on 16 vCPUs (AMD EPYC)."]}}